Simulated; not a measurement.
{"material": "amorphous Si₅₃N₂₆H₁₃O₈ at 2.185 g/cm³", "nominal_atomic_percent": {"H": 13.0, "N": 26.0, "O": 8.0, "Si": 53.0}, "how_its_cells_were_made": "Learned potentials (NEPs) cooled 6 melts of about 108 atoms (starting temperature 3500 to 4000 K) at 7.6 to 34 K/ps, at the stated density. Of several coolings of each, the amorphous one of lowest energy was annealed by the learned potential PET-MAD. The amorphous ones were 6 from NEP89. VASP, in r²SCAN+rVV10 without spin, then relaxed each glass's atoms at 0 K. Springs hindered gas molecules from forming while it was hot, and O from bonding to C or H. The density is an input. So fast a quench leaves far more dangling bonds than a real film has, and the composition may really crystallise or unmix.", "cell": "Number 5 of 6. One cell's values scatter about the glass's.", "atoms_in_the_cell": {"H": 14, "N": 28, "O": 9, "Si": 58}, "structure": {"method": "A learned potential's quench, last relaxed in r²SCAN+rVV10 by our DFT code.", "cubic_cell_side_angstrom": 11.831, "positions_angstrom": {"H": [[1.62, 0.31, 8.76], [0.78, 11.53, 6.41], [4.4, 10.82, 11.46], [9.1, 1.58, 5.35], [7.13, 4.49, 4.07], [5.82, 7.15, 7.66], [7.62, 11.63, 6.78], [2.08, 9.2, 10.44], [4.79, 11.26, 2.0], [6.32, 2.49, 5.14], [1.72, 3.12, 7.47], [6.59, 11.25, 3.64], [10.22, 0.85, 3.15], [6.95, 3.62, 7.65]], "N": [[8.75, 1.78, 8.33], [11.8, 11.51, 0.99], [1.15, 2.09, 11.35], [8.2, 11.52, 9.44], [8.79, 4.22, 9.39], [8.81, 0.13, 0.65], [9.41, 6.73, 7.49], [10.92, 5.91, 9.66], [10.44, 1.02, 10.59], [11.53, 3.21, 9.17], [11.78, 4.94, 6.92], [10.15, 9.99, 11.21], [10.27, 5.86, 4.87], [10.55, 3.88, 11.59], [9.04, 2.8, 1.78], [0.92, 5.22, 3.3], [9.19, 7.54, 0.75], [1.19, 4.85, 0.43], [10.64, 3.26, 4.1], [7.87, 2.28, 11.11], [9.32, 3.92, 6.58], [0.69, 0.71, 8.72], [10.2, 11.39, 7.26], [11.36, 2.08, 6.6], [11.82, 2.4, 1.74], [10.23, 5.3, 2.17], [8.1, 5.04, 0.13], [6.57, 1.33, 1.76]], "O": [[2.4, 2.9, 3.53], [3.59, 8.39, 7.59], [3.57, 10.94, 6.57], [4.39, 10.35, 9.07], [5.79, 9.55, 6.87], [2.33, 0.84, 1.94], [4.15, 10.05, 4.14], [3.68, 0.8, 4.39], [1.75, 10.97, 4.57]], "Si": [[4.09, 3.03, 8.57], [5.93, 3.62, 4.24], [6.24, 11.5, 2.21], [4.46, 3.74, 0.45], [0.17, 8.35, 5.93], [5.29, 10.11, 10.48], [9.58, 7.0, 9.33], [5.37, 4.35, 10.16], [8.76, 1.24, 10.01], [4.22, 5.0, 5.17], [7.61, 3.95, 10.66], [10.44, 4.31, 9.94], [0.87, 8.34, 10.59], [9.48, 9.24, 0.84], [5.83, 7.89, 11.71], [3.33, 5.08, 7.33], [0.27, 3.35, 7.53], [8.09, 6.77, 11.43], [8.63, 0.13, 7.8], [1.49, 5.94, 1.75], [0.23, 3.46, 0.4], [7.53, 10.03, 10.11], [9.41, 4.31, 1.0], [10.36, 11.61, 11.76], [1.14, 9.51, 4.06], [0.77, 6.37, 9.44], [7.66, 10.54, 0.66], [0.93, 1.09, 1.14], [0.04, 1.7, 9.94], [4.95, 7.49, 2.17], [0.55, 7.94, 1.07], [4.32, 9.86, 7.53], [11.62, 9.97, 1.99], [8.85, 8.13, 6.51], [10.4, 2.25, 2.73], [1.17, 6.23, 7.12], [2.53, 4.53, 3.64], [3.31, 1.64, 3.03], [3.32, 11.17, 4.97], [4.21, 7.0, 8.25], [5.02, 7.13, 4.6], [6.39, 8.1, 6.38], [10.65, 9.08, 9.78], [8.39, 3.39, 7.92], [4.37, 6.44, 10.53], [10.14, 5.43, 6.54], [3.46, 8.62, 3.61], [11.04, 4.88, 3.69], [3.74, 5.53, 1.83], [2.91, 2.9, 10.71], [11.67, 0.49, 7.2], [8.05, 1.67, 0.91], [10.07, 2.66, 5.62], [10.46, 9.66, 7.45], [10.34, 7.01, 1.92], [10.18, 7.56, 4.52], [2.22, 5.14, 10.81], [5.36, 2.51, 2.2]]}}, "density": {"method": "It's an input.", "g_per_cm3": 2.19}, "pressure": {"method": "The static pressure at that density, in r²SCAN+rVV10 by our DFT code.", "known_error": "It was within 1.5 GPa of VASP's in 19 films. It depends on the quench, and isn't a prediction of a deposited film's stress.", "gpa": -1.7}, "thermal_conductivity": {"method": "Calculated by the harmonic theory of Allen and Feldman, in r²SCAN+rVV10 without spin, by our plane-wave PAW DFT code. That relaxed the cell's atoms again at its volume, to 0.003 eV/Å, and found its force constants by perturbation theory, at 500 eV and the k-point (¼, ¼, ¼). They were interpolated to 4×4×4 wavevectors. The long-ranged forces of the Born charges are left out in this cell, and the levels there are smeared by 0.05 eV. A mode's diffusivity sums its couplings to the others by the heat flux, and we gave that sum's delta function a Gaussian's standard deviation of 1.4 meV, which is four spacings of the lower half of the modes. The modes have Bose–Einstein statistics, and the structure is frozen at every temperature. Anharmonicity, the long free paths of sound waves, any electrons' heat and a film's interfaces are left out.", "known_error": "It failed its check, and can read far too low. For 17 films of silicon nitride, silicon and carbon at room temperature, it gave a median 0.7 of the measured value, and 0.4 to 1.0 for eight in ten. It told them apart no better than one constant does. Hydrogenated silicon came out at a third of the measured value, and a bulk diamond-like carbon at under a tenth. Three carbon films read 0.8 to 1.5 at room temperature, and 0.4 to 0.9 at 100 K.", "at_300_k_w_per_m_k": 0.598, "along_x_y_and_z_at_300_k_w_per_m_k": [0.438, 0.67, 0.687], "by_temperature_w_per_m_k": {"100 K": 0.312, "150 K": 0.434, "200 K": 0.513, "250 K": 0.564, "300 K": 0.598, "400 K": 0.641, "500 K": 0.664, "600 K": 0.679}, "notes_on_the_results": {"cautions": ["Its response to a field was very uneven, or off by over 10% by the program's estimate, so it was run again without the field."]}}, "run_times": ["r²SCAN+rVV10 relaxation, perturbation theory with a field and Allen–Feldman sums in our DFT code (109 atoms): 822 s on 16 vCPUs (AMD EPYC).", "r²SCAN+rVV10 relaxation, perturbation theory and Allen–Feldman sums in our DFT code (109 atoms): 789 s on 16 vCPUs (AMD EPYC)."]}